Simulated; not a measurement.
{"formula": "HfZr2InB", "space_group": "P4/mmm", "property": "orbital make-up of the electronic states", "method": {"name": "r²SCAN, with Löwdin's projections of the states", "program": "our DFT code", "known_error": "In our tests on 61 crystals, our DFT code and VASP agreed within 0.05 eV on a centre and 1 point on a share nine times in ten, but another choice of orbitals often changes a share by 10 to 60% of itself, and typically moves a centre by 0.1 eV, or by 0.3 for an early metal's d and 0.7 for a metal's p."}, "notes": ["Our DFT code projects the states on free atoms' orbitals, made orthogonal by Löwdin's method, and our own script averages over energy, so counts and shares are approximate.", "A shell's centre is the mean energy of the middle 80% of its filled states, over all its element's atoms, and its marks are the means around their 10% and 90% points. Its count includes its share of the bonds, so a formally empty shell has one too.", "Energies are from the Fermi level, and states are counted down to −17 eV. A shell may have gaps between its marks, so its centre is a mean and needn't be a level. Weight in a distant band can pull a mark far out, and the centre too.", "Densities of states are of both spins, and are converged to about 5%, except beside narrow peaks and in dips. Those at the Fermi level are averaged over about 0.1 eV, so beside a steep edge they take in its tail.", "The rest of the states lies in shells that aren't named, such as most elements' outer s, or in no orbital, as between the atoms. Most metals' empty p shells aren't projected on, so their neighbours' counts and shares take in part of that weight.", "These states are calculated without spin–orbit coupling, which would split Hf 5d and In 5p."], "values": {"filled_shells": {"Hf 5d": {"electrons_per_atom": 2.9, "centre_eV": -2.17, "lower_mark_eV": -5.7, "upper_mark_eV": -0.5}, "Zr 4d": {"electrons_per_atom": 2.9, "centre_eV": -2.08, "lower_mark_eV": -5.4, "upper_mark_eV": -0.4}, "In 5s": {"electrons_per_atom": 1.1, "centre_eV": -6.09, "lower_mark_eV": -6.7, "upper_mark_eV": -4.6}, "In 5p": {"electrons_per_atom": 2.6, "centre_eV": -2.12, "lower_mark_eV": -4.2, "upper_mark_eV": -1.4}, "B 2p": {"electrons_per_atom": 2.6, "centre_eV": -2.49, "lower_mark_eV": -4.4, "upper_mark_eV": -1.0}}, "states_at_the_fermi_level_per_eV_per_atom": 0.51, "mean_states_per_eV_per_atom_in_ranges_from_the_fermi_level": {"−1.5 to 0 eV": 0.49, "−0.3 to 0 eV": 0.49, "0 to 0.3 eV": 0.52, "0 to 1.5 eV": 0.78}, "shares_at_the_fermi_level_percent": {"Zr 4d": 62, "Hf 5d": 30, "B 2p": 3, "In 5p": 1, "the rest": 4}, "states_at_the_fermi_level_per_eV_per_atom_of_its_element": {"Hf 5d": 0.77, "Zr 4d": 0.8, "In 5s": 0.0, "In 5p": 0.015, "B 2p": 0.084}}, "structure": {"cell": {"a": 4.653, "c": 4.595}, "sites": [["Hf", "1a", 0, 0, 0], ["Zr", "2e", 0, 0.5, 0.5], ["In", "1c", 0.5, 0.5, 0], ["B", "1b", 0, 0, 0.5]], "relaxed_in": "r²SCAN", "starting_structure": "a calculated one from the Alexandria database"}, "ground_state": {"method": "r²SCAN", "program": "our DFT code", "energy_above_hull_meV_per_atom": 45, "magnetic_order": "none"}, "notes_on_the_results": {"notes": ["Within 1.5 eV of the Fermi level the density of states, per eV and atom and averaged over about 0.1 eV, is highest (1.87) at the lower end of that range. Within 1.5 eV of the Fermi level it is lowest (0.19) at −1.05 eV."]}, "run_times": {"this_property": ["Our DFT code, r²SCAN single point with density of states (5 atoms, 8×8×8 k-mesh, 14×14×14 k-mesh for the density of states): 64 s on 4 vCPUs (Intel Xeon)."]}}